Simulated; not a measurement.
{"formula": "Y3Ga5O12", "space_group": "Ia-3d", "property": "relaxed structure and ground state", "method": {"name": "RPBE", "program": "dft", "in_general": "The crystal is relaxed with density functional theory in a plane-wave PAW code, using RPBE, a GGA functional, with spin. DFT starts from a learned potential's guess (PET-MAD or PET-OMat) where that lies near the starting structure, and from the starting structure too where the guess goes far. A few collinear magnetic orders are tried wherever a moment survives, and the relaxation keeps the starting symmetry unless such an order lowers it. All this is at 0 K, for perfectly ordered crystals, without zero-point energy, spin–orbit coupling, a Hubbard U or long-range dispersion forces."}, "structure": {"cell": {"a": 12.527}, "sites": [["Y", "24c", 0.125, 0, 0.25], ["Ga", "16a", 0, 0, 0], ["Ga", "24d", 0.375, 0, 0.25], ["O", "96h", 0.0264, 0.0549, 0.6508]], "relaxed_in": "RPBE", "starting_structure": "a measured one from the Crystallography Open Database", "before_relaxation": {"space_group": "Ia-3d", "cell": {"a": 12.273}, "sites": [["Y", "24c", 0.125, 0, 0.25], ["Ga", "16a", 0, 0, 0], ["Ga", "24d", 0.375, 0, 0.25], ["O", "96h", 0.0274, 0.0546, 0.6493]]}}, "values": {"volume_Å3_per_atom": 12.29, "density_g_per_cm3": 5.46, "formation_energy_eV_per_atom": -2.359, "band_gap_eV": 3.31, "least_direct_gap_eV": 3.31, "magnetic_order": "none"}, "measured": ["Measured at an unlisted temperature: a = 12.273 Å (Nakatsuka et al., Acta Crystallographica B, 1995; COD 2101373). The relaxed volume is 6.3% larger. In the measured cell, the relaxed fractional coordinates put every atom within 0.03 Å of its measured place."], "notes_on_the_results": {"notes": ["Relaxed Y₃Ga₅O₁₂: space group Ia-3d, 80 atoms in the primitive cell, 12.29 Å³ per atom, 5.46 g/cm³", "Neighbours: Y has 8 O (4 at 2.37 and 4 at 2.49 Å). Ga1 has 6 O at 2.04 Å [GaO₆ octahedron, angles 84 to 96°]. Ga2 has 4 O at 1.88 Å [GaO₄ tetrahedron, angles 98 to 115°]. O has 2 Ga at 1.88 and 2.04 Å (127° apart) and 2 Y at 2.37 and 2.49 Å. The shortest Y–Ga distance is 3.13 Å, Ga–Ga 3.50 Å and Y–Y 3.84 Å.", "Formation energy: −2.359 eV per atom, from hcp Y (space group P6_3/mmc), α-Ga (space group Cmce) and O₂ molecules.", "Magnetism: no moments survive from a start with parallel spins.", "Band gap (RPBE): 3.31 eV, direct, at Γ."]}, "run_times": {"this_calculation": ["The learned potential PET-MAD, first guess at the structure, which DFT may not use (80 atoms): 13 s on 4 vCPUs (AMD EPYC).", "RPBE single point, 2 runs (80 atoms): 15 s (4×4×4 k-mesh) and 31 s (3×3×3 k-mesh, spin-polarised) on 16 vCPUs (AMD EPYC).", "RPBE relaxation (80 atoms, 3×3×3 k-mesh, 6 steps): 53 s on 16 vCPUs (AMD EPYC).", "RPBE single point with band energies, 2 runs (80 atoms, 3×3×3 k-mesh): 11 s (bands at 2 k-points) and 18 s (bands at 8 k-points) on 16 vCPUs (AMD EPYC).", "Together these used 35 vCPU-minutes."]}}